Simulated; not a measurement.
{"property": "binding energies and charge levels of a defect pair", "host": "cuprite Cu₂O", "formula": "Cu2O", "space_group": "Pn-3m", "defect": "N on a site of O next to an interstitial H", "symbol": "N_O–H_i", "method": "The defects' values and the gaps are calculated by DFT, and not measured. The main ones are the hybrid HSE06's, with r²SCAN's beside them where those were obtained. The program is the DFT code, a plane-wave PAW code, at 420 eV, with one mean-value k-point in each supercell. In every functional the cell is held at r²SCAN's lattice, and the host's sites and the distances between them are r²SCAN's. At each charge r²SCAN relaxed many starts in the small cell (sites, bonds made or broken, spins and random moves), and the best of those in the main cell. HSE06 then relaxed the best few at the charges that might be stable, with further starts where a carrier might settle on one atom. Charged cells have Kumagai and Oba's correction (Phys. Rev. B 89, 195205), by our own code, with the static permittivity. Band edges are the perfect crystal's in the same functional, a hybrid's from a coarse mesh plus r²SCAN's change to a fine one, and they aren't shifted to the measured gap. As a check of the size, r²SCAN's lowest structures were relaxed again in the large cell. There is no spin–orbit coupling, dispersion term or vibrational energy. Each run's spin is collinear and fixed. Open shells with no net spin were tried only on dangling bonds in a covalent crystal, or where some moments had turned over by themselves. Holes on separate anions were mostly tried only with parallel spins, so their net spin is undecided.", "known_error": "Against 60 measured levels of pairs, most of them in Si and none a deep one in an oxide, this method's HSE06 missed by 0.09 eV on average and by at most 0.42, so close levels or spins may be in the wrong order, and 14 of the 60 came out metastable or at or beyond a band's edge. Against 18 measured binding energies HSE06 missed by 0.21 eV on average and by at most 0.74, nearly always binding too strongly. Other functionals' values weren't checked against measurements. Levels in wide-gap oxides and nitrides are probably less sure, since they move with the share of exact exchange. The large cell moved about 95% of r²SCAN's levels and bindings by 0.09 eV or less, though it tends to move a layered host's further. Searching 61 defects again, with three times the random moves, found a lower state in HSE06 for 5 of them, by 0.2 to 0.5 eV, and at 7 of 183 stable charges.", "definitions": "The two parts are nearest neighbours of their kinds of site, and an interstitial lies beside its partner or on an atom beside it. A binding energy is the separate parts' energy less the pair's, so it's positive where they attract. At a fixed charge the parts share it in the cheapest way that their counted states allow, which may leave a hole (h⁺) or an electron (e⁻) to the crystal. At a given Fermi level each has its own stable charge, and electrons come and go at that level. A neutral defect is the lowest of its neutral state and its charged ones with their carriers given to the crystal, at the band's edge or self-trapped. Each charge has the lowest sites, shape and spin that were found for it, so a level may join states on unlike sites. Levels are thermodynamic. Stable charges, structures and unlabelled values are HSE06's. A level at or just beyond an edge is of a localised state, and may lie inside the real gap, above all where HSE06's is too narrow. Another functional's values are for the same charges, from its own valence band, and may lie outside its own gap. They're left out where no such state was obtained in it, or its lowest isn't counted. A state isn't counted if a carrier has over 30% of its weight spread on the far half of the atoms, so shallow, hydrogen-like levels are missing, and such a donor or acceptor shows as charged across the gap. Nor is one in which the host breaks down at an extreme charge, by joining its anions with more holes than the parts bring or by further atoms leaving their sites, though most that have a milder charge's shape do count, as do most pairs with v_O at +2. Such states weren't searched in full. A state's energy is its cell's less the perfect cell's, with its electrons exchanged at the valence band's top and no reservoir for its atoms. Its nearest atoms are in Å from its middle. An atom's moment is the spin in its share of the cell, which can be a neighbour's dangling bond's. A small v is a vacancy.", "notes_with_values_in_HSE06_unless_they_name_another_method": ["Some of these results are doubtful; see the notes after them."], "band_gap_eV": {"HSE06": 2.03, "r2SCAN": 0.79}, "binding_energies": {"at_fixed_charge": [{"reaction": "N_O(-1) + H_i(+1) → N_O–H_i(0)", "binding_eV": {"HSE06": 1.89, "r2SCAN": 1.22, "r2SCAN_in_the_large_cell": 1.21}}], "by_fermi_level_in_HSE06": [{"fermi_level": "the valence band's top", "reaction": "N_O(+1) + H_i(+1) + 2 e⁻ → N_O–H_i(0)", "binding_eV": {"HSE06": 1.23}}, {"fermi_level": "mid-gap", "reaction": "N_O(-1) + H_i(0) → N_O–H_i(0) + e⁻", "binding_eV": {"HSE06": 1.57}}, {"fermi_level": "the conduction band's bottom", "reaction": "N_O(-1) + H_i(-1) → N_O–H_i(0) + 2 e⁻", "binding_eV": {"HSE06": 0.08}}], "between_neutral_defects_in_HSE06": {"binding_eV": {"HSE06": 1.97}, "with_their_carriers_in_the_crystal": []}}, "stable_charges_in_HSE06": [0], "charge_transition_levels": [], "parts_alone": {"N_O": {"stable_charges_in_HSE06": [1, 0, -1], "charge_transition_levels": [{"transition": "(+1/0)", "above_valence_band_eV": {"HSE06": 0.04}, "below_conduction_band_in_HSE06_eV": 1.99}, {"transition": "(0/-1)", "above_valence_band_eV": {"HSE06": 0.62, "r2SCAN": 0.25, "r2SCAN_in_the_large_cell": 0.23}, "below_conduction_band_in_HSE06_eV": 1.41}]}, "H_i": {"stable_charges_in_HSE06": [1, 0, -1], "charge_transition_levels": [{"transition": "(+1/0)", "above_valence_band_eV": {"HSE06": 0.7, "r2SCAN": 0.11, "r2SCAN_in_the_large_cell": 0.11}, "below_conduction_band_in_HSE06_eV": 1.33}, {"transition": "(0/-1)", "above_valence_band_eV": {"HSE06": 1.55, "r2SCAN": 0.84, "r2SCAN_in_the_large_cell": 0.87}, "below_conduction_band_in_HSE06_eV": 0.48}]}}, "states": [{"method": "HSE06", "charge": 2, "stable_for_fermi_levels_eV": null, "net_spin_μB": 0, "structure": "One Cu lies between the sites, with 1 N at 1.82 Å, 1 O at 1.96 Å, 1 H at 2.33 Å and 5 Cu at 2.43 to 2.50 Å. One H lies between the sites, with 1 O at 0.97 Å. One N lies on a 4-fold site of O, with 4 Cu at 1.79 to 1.84 Å. A 2-fold site of Cu is empty, 1.83 Å from the Cu, 0.68 Å from the H and 1.99 Å from the N.", "energy_eV": {"HSE06": 169.143}, "of_which_Kumagai_Oba_correction_eV": 0.63}, {"method": "HSE06", "charge": 1, "stable_for_fermi_levels_eV": null, "net_spin_μB": 1, "structure": "One H lies between the sites, with 1 O at 0.97 Å. One N lies on a 4-fold site of O, with 4 Cu at 1.80 to 1.84 Å. One Cu lies between the sites, with 1 N at 1.82 Å, 1 O at 1.97 Å, 1 H at 2.32 Å and 5 Cu at 2.42 to 2.52 Å. A 2-fold site of Cu is empty, 0.67 Å from the H, 2.00 Å from the N and 1.83 Å from the Cu. Its largest moments, in μB, are 0.32 on N, 0.13 on Cu and 0.10 on Cu.", "energy_eV": {"HSE06": 168.588}, "of_which_Kumagai_Oba_correction_eV": 0.189}, {"method": "HSE06", "charge": 0, "stable_for_fermi_levels_eV": [0.0, 2.03], "net_spin_μB": 0, "structure": "One N lies 0.33 Å from a 4-fold site of O, with 1 H at 1.04 Å and 4 Cu at 1.84 to 1.92 Å. One H lies between the sites, with 1 N at 1.04 Å and 3 Cu at 1.94 to 2.29 Å. Those two atoms are 1.04 Å apart.", "energy_eV": {"HSE06": 167.562}, "of_which_Kumagai_Oba_correction_eV": 0, "nearest_atoms": ["N 0.46 -0.16 -0.17", "H -0.46 0.16 0.17", "Cu 1.72 0.78 0.79", "Cu 1.39 -1.32 -1.31", "Cu -0.26 0.77 -1.68", "Cu -0.25 -1.68 0.77", "Cu -2.60 0.75 0.75", "O -1.49 1.78 1.79"], "next_state_found": {"method": "HSE06", "higher_by_eV": {"HSE06": 0.54}, "net_spin_μB": 0, "structure": "One Cu lies between the sites, with 1 O at 1.86 Å, 1 N at 1.89 Å, 1 H at 2.28 Å and 5 Cu at 2.39 to 2.49 Å. One H lies between the sites, with 1 O at 0.97 Å. One N lies on a 4-fold site of O, with 5 Cu at 1.83 to 1.89 Å. A 2-fold site of Cu is empty, 1.80 Å from the Cu, 0.68 Å from the H and 3.39 Å from the N."}}, {"method": "HSE06", "charge": -1, "stable_for_fermi_levels_eV": null, "net_spin_μB": 1, "structure": "One H lies between the sites, with 4 Cu at 1.79 to 1.83 Å. One N lies on a 4-fold site of O, with 4 Cu at 1.81 to 1.83 Å. Those two atoms are 2.88 Å apart. Its largest moments, in μB, are 0.21 on Cu, 0.16 on Cu, 0.15 on H, 0.12 on Cu and 0.12 on Cu.", "energy_eV": {"HSE06": 170.157}, "of_which_Kumagai_Oba_correction_eV": 0.185}], "search": {"charges_tried": [-2, -1, 0, 1, 2, 3, 4], "r2SCAN_relaxations_in_the_small_cell": 508, "r2SCAN_relaxations_in_the_main_cell": 43, "HSE06_relaxations": 9}, "host_crystal": {"lattice": "relaxed in r²SCAN", "primitive_cell_Å": ["4.2457 0.0000 0.0000", "0.0000 4.2457 0.0000", "0.0000 0.0000 4.2457"], "atoms_Å": ["Cu 0.0000 0.0000 0.0000", "Cu 0.0000 2.1228 2.1228", "Cu 2.1228 2.1228 0.0000", "Cu 2.1228 0.0000 2.1228", "O 1.0614 1.0614 1.0614", "O 3.1842 3.1842 3.1842"], "static_permittivity_in_r2SCAN_xx_yy_zz": [9.2, 9.2, 9.2], "supercells": {"small": {"atoms": 72, "nearest_image_Å": 10.4}, "main": {"atoms": 120, "nearest_image_Å": 12.7, "matrix": [[-2, 1, 2], [2, -2, 1], [2, 1, 2]], "k_point": [0.23, -0.23, 0.25]}, "large": {"atoms": 240, "nearest_image_Å": 15.9}}}, "notes_on_the_results": {"notes_with_values_in_HSE06_unless_they_name_another_method": ["H_i(-1) has more of the host's atoms off their sites than at +1, so its further carriers may be held by the rearranged host as much as by the defect."]}, "run_times": ["search of many r²SCAN relaxations, four at a time, in the small cell, 10 runs (72 to 73 atoms): 1,088 to 3,102 s each on 16 vCPUs (AMD EPYC).", "r²SCAN relaxation, in the main cell, 44 runs: 57 to 342 s each on 8 vCPUs (AMD EPYC, Intel Xeon).", "HSE06 band edges, in the primitive cell (6 atoms): 10 s on 32 vCPUs (AMD EPYC).", "r²SCAN band edges, in the primitive cell, 2 runs (6 atoms): 4 to 7 s each on 32 vCPUs (AMD EPYC).", "HSE06 relaxation, in the main cell, 10 runs: 5 to 18 s each on one H100.", "r²SCAN relaxation, in the large cell, 2 runs: 5 to 7 s each on one H100."]}